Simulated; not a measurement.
{"title": "On α-AlF₃(01-12) with one added AlF₃ unit, SiHCl(CH₃)₂ hands one Cl to one Al atom, and leaves with one of the surface's halogen atoms", "sort": "barrier of a ligand exchange", "process": "A model of a step in thermal atomic layer etching. Materials and reagents are varied systematically, so this pair needn't be a known or workable etch.", "equation": "F* + SiHCl(CH₃)₂ → Cl* + SiHF(CH₃)₂", "notation": "A star marks what is bound to the surface. Each gas is the one written molecule, though some would condense or form dimers, as those of Al and Ga do strongly.", "surface": "α-AlF₃(01-12) with one added AlF₃ unit. The reacting atom is the added Al. It starts with 5 F as neighbours, of which 1 F is terminal. Only paths that hand the ligand to that atom were searched.", "series": [{"series": "On fluorides and fluorinated surfaces, SiHCl(CH₃)₂ hands one Cl to a metal atom, and leaves with one of the surface's halogen atoms", "what_changes": "the surface", "here": "α-AlF₃(01-12) with one added AlF₃ unit"}, {"series": "On surfaces of AlF₃, SiHCl(CH₃)₂ hands one Cl to a metal atom, and leaves with one of the surface's halogen atoms", "what_changes": "the face or the site", "here": "α-AlF₃(01-12) with one added AlF₃ unit"}, {"series": "On α-AlF₃(01-12) with one added AlF₃ unit, a reagent hands one Cl to one Al atom, and leaves with one of the surface's halogen atoms", "what_changes": "the reagent", "here": "SiHCl(CH₃)₂"}, {"series": "On α-AlF₃(01-12) with one added AlF₃ unit, a compound of Si hands one Cl to one Al atom, and leaves with one of the surface's halogen atoms", "what_changes": "the ligands that stay", "here": "SiHCl(CH₃)₂"}], "method": {"slab": "The slab was cut from the crystal, at r²SCAN+rVV10's lattice, as a stoichiometric and nonpolar one whose ending the learned potential PET-MAD chose. Both its sides were relaxed in r²SCAN+rVV10 before its lowest atoms were held. One formula unit was then put on top, in the lowest place that the potential found, as a model of a rough surface. For this record DFT relaxed all but the 56 held atoms of the slab's 196 (Al₄₉F₁₄₇), in a periodic cell of 13.87 by 13.87 Å at 88° (1.92 nm²) that is 30 Å high.", "dft": "Plane-wave PAW DFT, with a cutoff of 570 eV (around which the plane waves fade out), the Γ point alone, Gaussian smearing of 0.02 eV and a dipole correction. Each gas is one molecule in a box, at the same cutoff. Structures were converged on r²SCAN+rVV10's own forces, to 0.03 eV/Å unless a doubt says otherwise, by our optimiser, in which a learned potential only chooses the next point. Each energy is then a single point with a search for lower electronic states, magnetic ones included. The values in HSE06-D3(BJ), rev-vdW-DF2, RPBE and ωB97M-V are such single points on r²SCAN+rVV10's structures, and not those methods' own minima or saddles. RPBE has no dispersion term, so can put a state that dispersion binds, as it does a large adsorbed molecule, far too high.", "search": "Paths were searched with the potential PET-MAD (PET-MAD-S 1.6, learned from r²SCAN without spin), with D3(BJ) added. From 15 choices of reacting atoms it relaxed 222 poses with the bonds half made, tried to climb from 35 of them to saddles, and drove the bonds from 20 other starts, and found 26 paths, repeats included. The choices were of these sorts: Si goes to a terminal F of the same Al atom; Si goes to a bridging F of the same Al atom; Si goes to a bridging F that isn't bonded to that Al atom. 7 of the lowest paths were then tried in DFT. The record gives one that runs downhill from the gas if there is one, and otherwise the lowest, preferring those without side reactions. Each saddle has a negative curvature in DFT, and was followed down on both sides. A lower path, or another reaction altogether, may exist. Any barrier between the gas and the path's start wasn't searched for in DFT. Where a path's products lie above its saddle, it was ranked mostly by their energy in the potential. The potential also searched for deeper bound states, from about 30 starts in which the ligand had already passed.", "zero_point_terms": "They are harmonic, from the vibrations of 17 atoms at and around the reacting bonds, with all the others held. None is given for a value whose free molecule isn't wholly among those atoms.", "warnings": "The optimiser's points go through the program's interface for dynamics, which can warn of a trajectory's energy whenever the search jumps to an unrelated structure. A real change of electronic state at a given structure shows against its single point, and is then listed as a doubt."}, "known_errors": ["This sort missed our check against the temperatures at which chlorosilanes begin to exchange Cl for F on fluoride powders, which tests only an order. Over 14 cases, the path's highest point over the free reagent in r²SCAN+rVV10 put 16 of 22 like pairs (73%) in the measured order, where the mark was 75% and chance gives 50%. No other reagent or sort of surface was tested. Si(CH₃)₄, which doesn't react, lay above SiCl₄ on 5 of the 5 fluorides that have both values, where the mark was 5 of 6. No single step's measured barrier was found.", "A search with twice the effort and another seed led DFT to a highest saddle or a product over 0.1 eV lower in 8 of 28 repeated cases (by up to 1.19 eV), and to another sort of outcome in 3. On bare oxides alone, it found a lower one in 4 of 7. A finer k-mesh changed 14 cases' energies by 0.003 eV on average (0.4% of their mean size), and by at most 0.01.", "Molecules and crystals passed our check of the changes between like cases, against measured or tabulated enthalpies, which include the vibrations that these energies lack. r²SCAN+rVV10's mean errors, with their shares of the enthalpies' mean size, were 0.17 eV (5%) for 19 sublimations of halides, 0.10 eV (9%) for 13 gaseous dimers and adducts, 0.31 eV (33%) for 9 gas reactions that each exchange two to four F for Cl (half of it from InF₃ alone) and 0.33 eV (35%) for 4 reactions that form gaseous acetylacetonates. In the first two groups its values mostly lie above the enthalpies. On r²SCAN+rVV10's structures the four shares were 4, 8, 50 and 52% in HSE06-D3(BJ); 11, 10, 39 and 46% in rev-vdW-DF2; 43, 42, 41 and 53% in RPBE; 4, 5, 35 and 24% in ωB97M-V.", "Energies are electronic ones, extrapolated to no smearing, with no zero-point, thermal or entropy terms and no spin–orbit coupling. They hold for this slab and coverage, and the slab's size wasn't varied for this case."], "reacting_bonds": {"site_and_mechanism": "Si goes to a bridging F of the same Al atom", "bonds_to_form": ["Cl199–Al193", "Si197–F183"], "bonds_to_break": ["Si197–Cl199"], "bonds_free_to_break_or_stay": ["F183–Al45", "F183–Al193"]}, "outcome": "One saddle was found on the path. Off this path, a larger rise is the leaving molecule's desorption (with any later settling of the surface), after the exchange, from the most strongly bound state that a separate search found.", "values": [{"quantity": "barrier", "definition": "The energy of the saddle less that of the adsorbed complex. The path itself starts 0.14 eV above the latter, and no barrier between those two was calculated.", "eV": {"r²SCAN+rVV10": 1.34, "HSE06-D3(BJ)": 1.42, "rev-vdW-DF2": 1.23, "RPBE": 1.35, "ωB97M-V": 1.32}, "agreement": "The slab's 4 methods with dispersion span 0.19 eV, or 14% of r²SCAN+rVV10's value.", "zero_point_term_to_add_eV": {"r²SCAN+rVV10": -0.03}}, {"quantity": "saddle's energy from the gas", "definition": "The energy of the saddle less that of the reactants apart. It's negative where the saddle lies below the gas's level.", "eV": {"r²SCAN+rVV10": 0.24, "HSE06-D3(BJ)": 0.36, "rev-vdW-DF2": 0.28, "RPBE": 1.27, "ωB97M-V": 0.27}, "agreement": "The slab's 4 methods with dispersion agree on the sign, and span 0.12 eV, or 50% of r²SCAN+rVV10's value. RPBE, without dispersion, has the same sign as r²SCAN+rVV10."}, {"quantity": "reverse barrier", "definition": "The energy of the saddle less that of the path's end.", "eV": {"r²SCAN+rVV10": 0.4, "HSE06-D3(BJ)": 0.41, "rev-vdW-DF2": 0.32, "RPBE": 0.26, "ωB97M-V": 0.45}, "agreement": "The slab's 4 methods with dispersion span 0.13 eV, or 32% of r²SCAN+rVV10's value.", "zero_point_term_to_add_eV": {"r²SCAN+rVV10": -0.02}}, {"quantity": "adsorption energy", "definition": "The energy of the adsorbed complex less that of the reactants apart. It's negative where the gas binds, before it reacts. Only places near the reacting sites were searched.", "eV": {"r²SCAN+rVV10": -1.1, "HSE06-D3(BJ)": -1.07, "rev-vdW-DF2": -0.94, "RPBE": -0.08, "ωB97M-V": -1.05}, "agreement": "The slab's 4 methods with dispersion agree on the sign, and span 0.16 eV, or 15% of r²SCAN+rVV10's value. RPBE, without dispersion, has the same sign as r²SCAN+rVV10."}, {"quantity": "reaction energy", "definition": "The energy of the products apart less that of the reactants apart. It's negative where the step releases energy. The surface after was relaxed from this path's end, and may not be in its lowest form.", "eV": {"r²SCAN+rVV10": 0.17, "HSE06-D3(BJ)": 0.15, "rev-vdW-DF2": 0.15, "RPBE": 0.24, "ωB97M-V": 0.13}, "agreement": "The slab's 4 methods with dispersion agree on the sign, and span 0.04 eV, or 24% of r²SCAN+rVV10's value. RPBE, without dispersion, has the same sign as r²SCAN+rVV10."}, {"quantity": "reaction energy before anything leaves", "definition": "The energy of the path's end less that of the reactants apart.", "eV": {"r²SCAN+rVV10": -0.16, "HSE06-D3(BJ)": -0.05, "rev-vdW-DF2": -0.03, "RPBE": 1.02, "ωB97M-V": -0.18}, "agreement": "The slab's 4 methods with dispersion agree on the sign, and span 0.15 eV, or 94% of r²SCAN+rVV10's value. RPBE, without dispersion, has the opposite sign to r²SCAN+rVV10."}, {"quantity": "desorption energy of what leaves", "definition": "The energy of the products apart less that of the path's end. It includes the surface's relaxation afterwards, and no barrier to it was searched for.", "eV": {"r²SCAN+rVV10": 0.33, "HSE06-D3(BJ)": 0.2, "rev-vdW-DF2": 0.18, "RPBE": -0.77, "ωB97M-V": 0.32}, "agreement": "The slab's 4 methods with dispersion agree on the sign, and span 0.15 eV, or 45% of r²SCAN+rVV10's value. RPBE, without dispersion, has the opposite sign to r²SCAN+rVV10."}, {"quantity": "reaction energy once the surface has settled", "definition": "The same equation's energy, with the surface after in the lowest form that a separate search found for the ligand on that atom. It was relaxed by DFT, at a cutoff of 570 eV throughout, and no path to it was calculated. This record's doubts don't cover that form.", "eV": {"r²SCAN+rVV10": -0.08, "rev-vdW-DF2": -0.05, "RPBE": -0.03, "HSE06-D3(BJ)": -0.07, "ωB97M-V": -0.09}, "agreement": "The slab's 4 methods with dispersion agree on the sign, and span 0.04 eV."}, {"quantity": "energy of the deepest bound state that a separate search found", "definition": "From the reactants apart. The potential proposed it, and DFT relaxed it. The way into it wasn't calculated. In it the exchange is done, and the molecule that is to leave is still adsorbed. It has the bonds Al17–F195 1.84, Al193–Cl199 2.07, F195–Si197 1.71, Si197–H198 1.47, Si197–C200 1.84 and Si197–C204 1.83 Å.", "eV": {"r²SCAN+rVV10": -1.7, "HSE06-D3(BJ)": -1.6, "rev-vdW-DF2": -1.44, "RPBE": -0.57, "ωB97M-V": -1.69}, "agreement": "The slab's 4 methods with dispersion agree on the sign, and span 0.26 eV, or 15% of r²SCAN+rVV10's value. RPBE, without dispersion, has the same sign as r²SCAN+rVV10."}, {"quantity": "rise from that state", "definition": "The energy of the leaving gas and the surface that this state leaves (which is lower than the surface after the step), less that state's. It is the leaving molecule's desorption (with any later settling of the surface), after the exchange, from the most strongly bound state that a separate search found. It matters only if the molecule reaches that state. The other values count from the path's own states.", "eV": {"r²SCAN+rVV10": 1.62, "HSE06-D3(BJ)": 1.52, "rev-vdW-DF2": 1.4, "RPBE": 0.54, "ωB97M-V": 1.6}, "agreement": "The slab's 4 methods with dispersion span 0.22 eV, or 14% of r²SCAN+rVV10's value."}], "notes": ["No rate is given, since the barrier or the vibrations that were calculated don't support one."], "states": {"about": "All of these are r²SCAN+rVV10's, unless a key names another method. An atom's number is its place in the cell, and a bonded neighbour is any atom within about 1.3 times the sum of the covalent radii, which at a saddle can be a mere contact. Energies count from the surface before the step, with any arriving gas far away. An imaginary wavenumber is from DFT's curvature along a direction that the optimiser's model gave, so its size is a lower limit. Stiff vibrations are the harmonic ones above 1300 cm⁻¹, of the atoms around the reacting bonds alone. A slab's gap and edges are those of the whole thin slab at its k-points, surface states and underside included, so they aren't the material's own. Where a molecule has no bound empty level, its LUMO is a state of its box. The dipole is the whole cell's, and is positive where its positive end is on top.", "in_order": [{"state": "the surface before the step", "is": "a minimum", "lengths_Å": {"F183–Al45": 1.8, "F183–Al193": 1.85}, "bonded_neighbours_Å": {"Al45": "F170 1.75, F174 1.78, F169 1.80, F183 1.80, F175 1.82, F100 1.83", "F183": "Al45 1.80, Al193 1.85", "Al193": "F195 1.63, F181 1.83, F196 1.84, F194 1.84, F183 1.85"}, "bader_charges_e": {"Al45": 2.66, "F183": -0.89, "Al193": 2.64}, "gap_eV": {"r²SCAN+rVV10": 6.67, "HSE06-D3(BJ)": 8.11}, "band_edges_from_the_vacuum_eV": {"r²SCAN+rVV10": {"highest_filled": -9.94, "lowest_empty": -3.27}, "HSE06-D3(BJ)": {"highest_filled": -11.13, "lowest_empty": -3.02}}, "dipole_e_Å": 0.18}, {"state": "the arriving gas", "is": "a molecule of SiC₂H₇Cl", "lengths_Å": {"Si197–Cl199": 2.07}, "stiff_vibrations_per_cm": [2217], "bonded_neighbours_Å": {"Si197": "H198 1.48, C200 1.86, C204 1.86, Cl199 2.07", "Cl199": "Si197 2.07"}, "bader_charges_e": {"Si197": 2.92, "Cl199": -0.8}, "homo_lumo_gap_eV": {"r²SCAN+rVV10": 7.35, "HSE06-D3(BJ)": 7.63}}, {"state": "the adsorbed complex", "is": "a minimum off the path, the lowest that was found with the gas whole, which may lie at another site", "energy_eV": -1.1, "lengths_Å": {"Si197–Cl199": 2.05, "H198–Al17": 1.81, "Si197–Al17": 3.31}, "stiff_vibrations_per_cm": [2102], "bonded_neighbours_Å": {"Al17": "F106 1.78, F105 1.78, F138 1.79, F107 1.79, F152 1.80, H198 1.81", "Si197": "H198 1.54, C204 1.84, C200 1.84, Cl199 2.05", "H198": "Si197 1.54, Al17 1.81", "Cl199": "Si197 2.05"}, "bader_charges_e": {"Al17": 2.64, "Si197": 2.92, "H198": -0.76, "Cl199": -0.77, "sum over the atoms from the gas": 0.07}, "gap_eV": {"r²SCAN+rVV10": 5.41, "HSE06-D3(BJ)": 6.29}, "dipole_e_Å": 0.76, "other_bonds_since_the_reactants": "Al17–H198 formed"}, {"state": "the path's start", "is": "a minimum", "energy_eV": -0.96, "lengths_Å": {"Cl199–Al193": 3.86, "Si197–F183": 4.07, "Si197–Cl199": 2.04, "F183–Al45": 1.81, "F183–Al193": 1.85}, "other_bonds_since_the_reactants": "Al44–H198 formed"}, {"state": "the saddle", "is": "a saddle", "energy_eV": 0.24, "lengths_Å": {"Cl199–Al193": 2.41, "Si197–F183": 2.07, "Si197–Cl199": 2.25, "F183–Al45": 1.74, "F183–Al193": 3.83}, "angles_deg": {"Si197–Cl199–Al193": 136, "F183–Al193–Cl199": 44, "Cl199–Si197–F183": 77, "Al45–F183–Si197": 141, "Al193–F183–Si197": 89}, "imaginary_wavenumber_per_cm": 102, "stiff_vibrations_per_cm": [1873], "bonded_neighbours_Å": {"Al45": "F183 1.74, F170 1.77, F169 1.79, F175 1.79, F174 1.80, F100 1.81", "F183": "Al45 1.74, Si197 2.07", "Al193": "F195 1.64, F181 1.79, F194 1.81, F196 1.83, Cl199 2.41", "Si197": "H198 1.56, C204 1.84, C200 1.85, F183 2.07, Cl199 2.25", "Cl199": "Si197 2.25, Al193 2.41"}, "bader_charges_e": {"Al45": 2.66, "F183": -0.89, "Al193": 2.62, "Si197": 2.9, "Cl199": -0.78}, "gap_eV": {"r²SCAN+rVV10": 5.71, "HSE06-D3(BJ)": 6.59}, "dipole_e_Å": 0.76, "other_bonds_since_the_reactants": "Al44–H198 formed"}, {"state": "the path's end", "is": "a minimum", "energy_eV": -0.16, "lengths_Å": {"Cl199–Al193": 2.15, "Si197–F183": 1.7, "Si197–Cl199": 3.25, "F183–Al45": 1.88, "F183–Al193": 3.98}, "stiff_vibrations_per_cm": [2117], "bonded_neighbours_Å": {"Al45": "F174 1.74, F170 1.77, F169 1.77, F100 1.78, F175 1.80, F183 1.88", "F183": "Si197 1.70, Al45 1.88", "Al193": "F195 1.65, F181 1.80, F196 1.96, F194 1.96, Cl199 2.15", "Si197": "H198 1.52, F183 1.70, C200 1.82, C204 1.82", "Cl199": "Al193 2.15"}, "bader_charges_e": {"Al45": 2.66, "F183": -0.91, "Al193": 2.6, "Si197": 2.99, "Cl199": -0.81}, "gap_eV": {"r²SCAN+rVV10": 5.33, "HSE06-D3(BJ)": 6.29}, "dipole_e_Å": 0.68, "other_bonds_since_the_reactants": "Al44–H198 formed"}, {"state": "the surface after the step", "is": "a minimum", "lengths_Å": {"Cl199–Al193": 2.36}, "bonded_neighbours_Å": {"Al45": "F170 1.76, F174 1.78, F169 1.80, F100 1.81, F175 1.81, Cl199 2.27", "Al193": "F195 1.63, F181 1.81, F194 1.85, F196 1.85, Cl199 2.36", "Cl199": "Al45 2.27, Al193 2.36"}, "bader_charges_e": {"Al45": 2.64, "Al193": 2.62, "Cl199": -0.8}, "gap_eV": {"r²SCAN+rVV10": 6.7, "HSE06-D3(BJ)": 7.68}, "band_edges_from_the_vacuum_eV": {"r²SCAN+rVV10": {"highest_filled": -9.97, "lowest_empty": -3.27}, "HSE06-D3(BJ)": {"highest_filled": -10.7, "lowest_empty": -3.02}}, "dipole_e_Å": 0.17, "other_bonds_since_the_reactants": "Al45–Cl199 formed"}, {"state": "the leaving gas", "is": "a molecule of SiC₂H₇F", "lengths_Å": {"Si197–F183": 1.61}, "stiff_vibrations_per_cm": [2210], "bonded_neighbours_Å": {"F183": "Si197 1.61", "Si197": "H198 1.49, F183 1.61, C204 1.85, C200 1.85"}, "bader_charges_e": {"F183": -0.88, "Si197": 3.03}, "homo_lumo_gap_eV": {"r²SCAN+rVV10": 7.64, "HSE06-D3(BJ)": 7.98}}]}, "structures": {"about": "Positions in Å of the reacting groups and the atoms that hold them, with the vacuum along +z. The minima and saddles are r²SCAN+rVV10's. The slab is periodic in its plane, so two bonded atoms may be printed a cell apart.", "the path's start": "Al44 0.65 7.31 14.73; Al45 0.53 3.77 14.86; F100 -1.25 4.13 15.11; F169 0.40 3.79 13.07; F170 0.01 2.10 14.70; F174 2.23 3.35 14.48; F175 0.88 5.51 14.85; F181 3.51 0.84 16.38; F183 1.03 3.36 16.55; Al193 2.30 2.08 16.97; F194 1.08 0.81 16.40; F195 2.33 2.03 18.60; F196 3.60 3.26 16.41; Si197 1.05 7.16 18.01; H198 1.13 7.22 16.48; Cl199 2.32 5.64 18.48; C200 1.64 8.79 18.62; H201 1.58 8.82 19.71; H202 2.68 8.94 18.33; H203 1.04 9.60 18.21; C204 -0.68 6.69 18.40; H205 -1.41 7.39 17.97; H206 -0.91 5.69 18.02; H207 -0.83 6.67 19.49", "the saddle": "Al44 0.68 7.33 14.61; Al45 0.44 3.95 14.62; F100 -1.30 4.25 14.19; F169 0.78 3.45 12.93; F170 0.02 2.25 14.91; F174 2.15 3.53 14.95; F175 0.92 5.61 14.16; F181 3.71 0.70 16.39; F183 0.09 4.49 16.23; Al193 2.71 1.90 17.26; F194 1.29 1.07 16.52; F195 3.06 1.39 18.77; F196 3.84 3.14 16.50; Si197 0.82 5.76 17.69; H198 1.08 6.55 16.36; Cl199 1.58 3.74 18.32; C200 2.05 6.68 18.72; H201 2.00 6.36 19.76; H202 3.07 6.57 18.36; H203 1.81 7.75 18.65; C204 -0.90 5.92 18.32; H205 -1.43 6.73 17.82; H206 -1.47 5.01 18.19; H207 -0.86 6.16 19.39", "the path's end": "Al44 0.66 7.38 14.56; Al45 0.49 3.93 14.67; F100 -1.26 4.23 14.49; F169 0.69 3.46 12.97; F170 0.13 2.25 15.07; F174 2.18 3.57 14.91; F175 0.88 5.63 14.20; F181 3.73 0.65 16.34; F183 0.35 4.71 16.37; Al193 2.68 1.65 17.40; F194 1.31 0.61 16.45; F195 3.43 1.09 18.75; F196 3.73 3.07 16.55; Si197 0.83 5.94 17.44; H198 1.05 6.99 16.37; Cl199 1.09 2.81 18.28; C200 2.44 5.75 18.28; H201 2.31 5.24 19.23; H202 3.16 5.20 17.68; H203 2.84 6.75 18.43; C204 -0.66 6.32 18.42; H205 -1.52 6.59 17.80; H206 -0.92 5.46 19.04; H207 -0.45 7.17 19.08", "the deeper bound state": "Al17 7.38 0.36 14.69; Al45 0.53 3.81 14.90; F100 -1.25 4.13 15.14; F169 0.38 3.93 13.11; F170 0.05 2.13 14.68; F174 2.22 3.43 14.49; F175 0.86 5.59 15.02; F181 3.50 0.84 16.38; F183 1.04 3.37 16.58; Al193 2.30 2.07 16.99; F194 1.07 0.83 16.41; F195 7.81 0.02 16.44; F196 3.59 3.26 16.41; Si197 7.76 0.02 18.15; H198 8.68 -1.08 18.48; Cl199 2.39 2.00 19.06; C200 5.99 -0.33 18.55; H201 5.34 0.49 18.23; H202 5.67 -1.26 18.08; H203 5.87 -0.43 19.63; C204 8.35 1.68 18.64; H205 8.29 1.78 19.73; H206 9.39 1.82 18.34; H207 7.75 2.48 18.20"}, "run_times": ["search for a molecule's low forms with the learned potential OrbMol-v2, 2 runs (11 atoms): 16 s each on 8 vCPUs (AMD EPYC).", "search for the step's paths with the learned potential PET-MAD and D3(BJ) (207 atoms): 5,608 s on 16 vCPUs (Intel Xeon).", "r²SCAN+rVV10 relaxation, with the learned potential PET-MAD choosing the steps, 12 runs (196 to 207 atoms): 84 to 310 s each on 16 vCPUs (AMD EPYC, Intel Xeon).", "r²SCAN+rVV10 single point, with a search for lower electronic states, 15 runs (196 to 207 atoms): 96 to 452 s each on 16 vCPUs (AMD EPYC, Intel Xeon).", "r²SCAN+rVV10 relaxation of a molecule in the DFT code, with the learned potential PET-MAD choosing the steps, 3 runs (11 atoms): 23 to 42 s each on 8 vCPUs (AMD EPYC).", "r²SCAN+rVV10 single point of a molecule in the DFT code, with a search for lower electronic states, 5 runs (11 atoms): 29 to 40 s each on 8 vCPUs (AMD EPYC).", "r²SCAN+rVV10 search for saddles and their ends in the DFT code, with the learned potential PET-MAD choosing the steps (207 atoms): 3,799 s on 16 vCPUs (AMD EPYC).", "rev-vdW-DF2 single point of a molecule in the DFT code, with a search for lower electronic states, 4 runs (11 atoms): 20 to 32 s each on 8 vCPUs (AMD EPYC).", "RPBE single point of a molecule in the DFT code, with a search for lower electronic states, 4 runs (11 atoms): 12 to 15 s each on 8 vCPUs (AMD EPYC).", "HSE06-D3(BJ) single point of a molecule in the DFT code, with a search for lower electronic states, 4 runs (11 atoms): 26 to 36 s each on 8 vCPUs (AMD EPYC).", "ωB97M-V single point of a molecule in the DFT code, with a search for lower electronic states, 2 runs (11 atoms): 90 to 94 s each on 8 vCPUs (AMD EPYC).", "rev-vdW-DF2 single point, with a search for lower electronic states, 5 runs (196 to 207 atoms): 75 to 115 s each on 16 vCPUs (AMD EPYC, Intel Xeon).", "RPBE single point, with a search for lower electronic states, 5 runs (196 to 207 atoms): 58 to 93 s each on 16 vCPUs (AMD EPYC, Intel Xeon).", "HSE06-D3(BJ) single point, with a search for lower electronic states, 3 runs (196 atoms): 17 to 22 s each on one H200.", "ωB97M-V single point, with a search for lower electronic states, 3 runs (196 to 207 atoms): 44 to 58 s each on one H100.", "rev-vdW-DF2 single points on 4 structures in the DFT code, with a search for lower electronic states (207 atoms): 475 s on 16 vCPUs (AMD EPYC).", "RPBE single points on 4 structures in the DFT code, with a search for lower electronic states (207 atoms): 423 s on 16 vCPUs (AMD EPYC).", "HSE06-D3(BJ) single points on 4 structures in the DFT code, with a search for lower electronic states (207 atoms): 93 s on one H100.", "ωB97M-V single points on 4 structures in the DFT code, with a search for lower electronic states (207 atoms): 187 s on one H200.", "r²SCAN+rVV10 force constants by finite differences in the DFT code, 5 runs (196 to 207 atoms): 1,702 to 2,784 s each on 16 vCPUs (AMD EPYC, Intel Xeon).", "r²SCAN+rVV10 force constants by finite differences in the DFT code, 2 runs (11 atoms): 177 to 197 s each on 8 vCPUs (AMD EPYC).", "search for bound states with the learned potential PET-MAD and D3(BJ) (207 atoms): 413 s on 16 vCPUs (Intel Xeon).", "HSE06-D3(BJ) single point, with a search for lower electronic states, 2 runs (196 to 207 atoms): 19 to 26 s each on one H100.", "ωB97M-V single point, with a search for lower electronic states, 2 runs (196 atoms): 52 s each on one H200.", "search for low forms with the learned potential PET-MAD and D3(BJ) (196 atoms): 1,807 s on 16 vCPUs (Intel Xeon).", "r²SCAN+rVV10 relaxation of a molecule in the DFT code, with the learned potential OrbMol-v2 choosing the steps, 2 runs (11 atoms): 19 to 21 s each on 16 vCPUs (AMD EPYC).", "a run of the DFT code that needed more memory, 2 runs (11 atoms): 24 to 42 s each on 8 vCPUs (AMD EPYC).", "ωB97M-V single point of a molecule in the DFT code, with a search for lower electronic states (11 atoms): 19 s on one H100.", "ωB97M-V single point of a molecule in the DFT code, with a search for lower electronic states (11 atoms): 17 s on one H200."]}